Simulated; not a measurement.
{"formula": "CaNi2Si", "space_group": "R-3m", "property": "optical response and colour of a metal", "method": {"name": "r²SCAN", "program": "dft", "known_error": "In our tests on 21 metals, its reflectance near 633 nm missed the measured one by 4 percentage points in the median, but by 19 to 28 in copper, TiN and AuAl₂, and in an earlier test by 38 in VN."}, "notes": ["The spectrum is that of independent particles, without local fields or spin–orbit coupling. The free electrons' damping isn't calculated, but taken as 0.1 eV. The transitions between bands are smeared by 0.1 eV, and their lifetimes, which would smooth peaks and dips, are left out.", "A reflectance is a flat surface's at normal incidence, and the colour is that of its mirror reflection in daylight. They and ε are means over polarisations. The film is free-standing and has that mean ε, and the sunlight is AM1.5G. The sphere is far smaller than the wavelength, and a value for a range is a mean over photon energy. The dip is the lowest clear local minimum from 390 to 750 nm, and its place is only rough.", "The lowest plasmon is taken as the first energy at which ε₁ rises through zero with an ε₂ under 2, or under 5 if that zero is sharp. The strongest peak of energy loss can lie far higher. Over 8 eV ε₁ often grazes zero, so the plasmon can be many eV wide, and another zero could have counted. Its energy hasn't been tested against measurement."], "structure": {"cell": {"a": 3.97, "c": 14.789}, "sites": [["Ca", "3a", 0, 0, 0], ["Ni", "6c", 0, 0, 0.1903], ["Si", "3b", 0, 0, 0.5]], "relaxed_in": "r²SCAN", "starting_structure": "a calculated one from the Alexandria database"}, "values": {"unscreened_plasma_energy_of_free_electrons_eV": 5.81, "least_unscreened_plasma_energy_over_polarisations_eV": 2.28, "polarisation_of_plasmon_and_onset": "across c", "lowest_plasmon_eV": 14.06, "interband_onset_eV": null, "reflectance_percent": {"450 nm": 48, "550 nm": 42, "633 nm": 51, "650 nm": 53}, "permittivity_at_633_nm": {"ε1": -1.5, "ε2": 9.5}, "dip_in_reflectance": {"wavelength_nm": 520, "reflectance_percent": 40}, "interband_ε2": {"0.5 eV": 4.8, "0.75 eV": 2.8, "1 eV": 3.4, "1.25 eV": 7.3, "1.5 eV": 13, "2 eV": 9.1, "3 eV": 9.0, "5 eV": 5.5}, "plasmonic_quality_−ε1/ε2_at_633_nm": 0.16, "colour_CIELAB": {"L*": 72, "a*": 9, "b*": -4, "C*": 10}, "sunlight_absorbed_by_an_opaque_piece_percent": 41, "daylight_through_a_10_nm_film_percent": 41, "width_of_hyperbolic_range_eV": 0.84, "absorption_of_a_small_sphere_in_water_um2_per_um3": {"400 to 700 nm": 24, "700 to 1350 nm": 5.5}, "mean_interband_ε2_from_800_to_2500_nm": 5.7}, "ground_state": {"method": "r²SCAN", "program": "dft", "energy_above_hull_meV_per_atom": 9, "magnetic_order": "none"}, "notes_on_the_results": {"notes": ["The free electrons' plasma energy is 5.81 eV (6.9 across c and 2.3 along c). The plasmon is given for light polarised across c, where the crystal conducts best. That polarisation's ε₁ first rises through zero at 2.34 eV, but with an ε₂ of 8.2 that is too damped to count as a plasmon. The lowest zero that is sharp, or has little loss, is the plasmon at 14.06 eV. By axis, the lowest plasmons are: none under 8 eV (a zero at 2.34 eV is too damped) across c and 0.58 eV along c.", "Up to 8 eV, the mean ε₂ of the transitions between bands has local peaks of 14 at 1.6 eV, 12 at 2.7 eV, 6.1 at 4.8 eV and 5.4 at 6.9 eV. For light polarised across c, the ε₂ of the transitions between bands is already over 1 at 0.3 eV, the lowest energy that is looked at, so no onset is given. A clear window, in which it stays under 1 just above the plasmon, is looked for only where the plasmon lies under 5 eV.", "At 633 nm, by axis, ε is −4.5 + 7.2i across c and 4.4 + 14i along c. Depending on the polarisation, it reflects 54% across c and 44% along c, a contrast of 10 points.", "Between 0.5 and 5 eV, a small sphere of it in water absorbs with its most prominent peak at 3.93 eV, where its cross-section for each volume is 67 μm² per μm³ and ε is −1.5 + 4.3i for the polarisation that absorbs most. The sphere's plasmon needs ε₁ near −3.5 and a small ε₂.", "From 0.63 eV to 1.47 eV the crystal is hyperbolic: ε₁ is negative for one polarisation and positive for another, and in both larger in size than ε₂. The loss matters least at 0.79 eV, where ε is −67 + 14i across c and 8.6 + 1.7i along c. Its lower end is set by the positive ε₁, and just beyond it ε is 2.2 + 2.7i along c. Its upper end is set by the positive ε₁, and just beyond it ε is 22 + 23i along c.", "The remaining notes are on the crystal's structure and ground state.", "The crystal lies 9 meV per atom above another structure of this formula, a measured one (COD 1534602) in space group P6_3/mmc."]}, "run_times": {"this_property": ["r²SCAN single point with independent-particle optics (4 atoms, 1,323 k-points, 62 bands, k·p interpolation between the k-points): 72 s on 4 vCPUs (Intel Xeon)."]}}